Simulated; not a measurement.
{"formula": "Ag3Hf2F14", "space_group": "P-1", "property": "magnetic ground state among collinear orders", "method": {"name": "r²SCAN", "program": "dft", "known_error": "On insulators without a U in our tests, it told rightly whether a magnet has a net moment or is an antiferromagnet in 124 of 135, missed measured ordered moments by 0.4 μB on average, and gave an order to 9 of 22 that really have none. Its competing phases and elements may have used one too. Put on one zero, their energies agreed within 0.13 meV per atom in nine of ten, but about one magnetic run in fifty ended in another state."}, "notes": ["The moments are spins alone, and a site's is that within a sphere whose radius is about 0.4 of its atom's shortest bond.", "A label such as Ag1 counts that element's sites, in the structure's order.", "The values with spin–orbit coupling rest on a further run, with no atom moved and the spins started along c. All the others leave it out."], "caution": "Some of these results are doubtful; see the notes after them.", "structure": {"cell": {"a": 5.635, "b": 5.688, "c": 9.214, "alpha": 87.82, "beta": 88.52, "gamma": 71.94}, "sites": [["Ag", "1a", 0, 0, 0], ["Ag", "2i", 0.1835, 0.1924, 0.6077], ["Hf", "2i", 0.4052, 0.4063, 0.2138], ["F", "1b", 0, 0, 0.5], ["F", "1e", 0.5, 0.5, 0], ["F", "2i", 0.157, 0.2852, 0.1264], ["F", "2i", 0.1591, 0.5097, 0.3899], ["F", "2i", 0.1722, 0.7639, 0.1728], ["F", "2i", 0.31, 0.8965, 0.8573], ["F", "2i", 0.3582, 0.4214, 0.712], ["F", "2i", 0.4966, 0.8599, 0.6184]], "relaxed_in": "r²SCAN", "starting_structure": "a measured one from the Crystallography Open Database"}, "values": {"magnetic_order": "antiferromagnetic", "kind_of_order_is_decided_in_this_method": true, "net_moment_μB_per_formula_unit": 0.0, "site_moments_μB": {"Ag1": [0.62, -0.62], "Ag2": [0.46, -0.46], "F7": [0.05, -0.05], "F5": [0.08, -0.08], "F6": [0.08, -0.08], "F4": [0.06, -0.06], "F8": [0.05, -0.05]}, "with_spin_orbit": {"sizes_of_spin_moments_μB": {"Ag": {"from": 0.46, "to": 0.61}}}, "without_it_on_the_same_k_points": {"sizes_of_spin_moments_μB": {"Ag": {"from": 0.46, "to": 0.62}}}, "list_of_orders": [{"order": "the ground state's order (spins opposed in all of the Ag–Ag pairs at 3.95 Å, all at 4.00 Å, half at 4.02 Å and half at 5.74 Å)", "energy_meV_per_magnetic_atom": -37}, {"order": "spins opposed in none of the Ag–Ag pairs at 3.95 Å, all at 4.00 Å, none at 4.02 Å and all at 5.74 Å", "energy_meV_per_magnetic_atom": -33}, {"order": "spins opposed in none of the Ag–Ag pairs at 3.95 Å, all at 4.00 Å, all at 4.02 Å and none at 5.74 Å", "energy_meV_per_magnetic_atom": -32}, {"order": "spins opposed in half of the Ag–Ag pairs at 5.74 Å (0.6 μB on only 1/3 of the Ag)", "energy_meV_per_magnetic_atom": -2.4}, {"order": "parallel spins (0.6 μB on only 1/3 of the Ag)", "energy_meV_per_magnetic_atom": 0}]}, "ground_state": {"method": "r²SCAN", "program": "dft", "energy_above_hull_meV_per_atom": 25}, "notes_on_the_results": {"notes": ["By their coarse meshes of k-points, the list's energies can be several meV off.", "The crystal's relaxation began in space group C2/m with 19 atoms in the primitive cell, and didn't keep that symmetry.", "Spins are opposed in all of the Ag1–Ag2 pairs at 3.94 Å and in none of the Ag2–Ag2 pairs at 3.96 Å. The spins form alternating (011) layers, 0.9 to 2.8 Å apart. The pairs that F bridges at over 140° are Ag–F–Ag at 4.04 Å (180°), all opposed.", "This is the lowest state found from seven collinear starts. The list's distances and energies, per Ag, are from rougher runs with fewer k-points, on the structure to which parallel spins first relaxed. With the two compared states relaxed and with the full k-points, this state lies 40 meV per Ag below parallel spins. The list leaves out further states, from 0.0 up.", "Parallel spins gain 6.7 meV per Ag by a distortion that changes the crystal's symmetry, to which an opposed order led, and the comparison allows for that.", "Without a U, the gap in r²SCAN of a compound with moments on an open d shell can be several times too narrow."]}}